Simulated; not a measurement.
{"what": "The passage of one Mn atom through monolayer 1H-WSe₂ with a vacancy of one W and three of its Se neighbours (cut from the upper face).", "series": ["Metals through monolayer 1H-WSe₂ with a vacancy of one W and three of its Se neighbours (cut from the upper face) (the metal changes)", "Mn through openings in monolayer 1H-WSe₂ (the opening changes)"], "method": "Plane-wave PAW DFT in our DFT code, with a smooth cutoff about 480 eV, Gaussian smearing of 0.01 eV, a dipole correction and a search for lower electronic states at each minimum and top. Structures, and every value that names no other method, are from r²SCAN+rVV10 on Γ alone, at its own lattice constant. The values of HSE06+rVV10, rev-vdW-DF2, RPBE are single points at those structures, and not their own minima or saddles. HSE06's rVV10 has our DFT code's own fitted damping. RPBE has no dispersion. Each value under energies includes the change that r²SCAN+rVV10 gave on a Γ-centred 3×3 k-mesh. The periodic cell is neutral, with one guest, and the sheet free-standing, with no substrate, metal film or field. Energies are static, with no zero-point or thermal terms, and with collinear spin and no spin–orbit coupling.", "search": "The learned potential PET-MAD-S 1.6 proposed the structures: it dropped the atom on up to ten spots of each face (or of one, where they're alike) and put it at 16 random places in the sheet, all within 2.5 Å of the defect's middle. The minima and tops given here were then relaxed in r²SCAN+rVV10, with every atom free and the cell fixed, the tops by a climbing elastic band. The atom was also dropped into the widest channel, and straight over the potential's best landing, in r²SCAN+rVV10 itself. The path is the lowest over all those hops, which may be joined through copies by symmetry. Hops that looked far lower than the highest weren't climbed. No path was tried on which the atom stays behind in place of one of the sheet's, so a lower route may exist. The landings and the path were chosen on the coarser k-mesh. In choosing the deepest minimum, one more within 0.15 eV of the lowest was also compared on the finer one.", "lab_check": "The barriers are unchecked, as we found no measured one for a metal's passage through a known opening. Against related measurements, mostly on supported sheets or bulk crystals, r²SCAN+rVV10 missed two of our marks. Taking a top under the free atom's energy plus 0.3 eV as passable, it gave 4 of 5 reported outcomes (3 of them inferred with DFT's help), but not the only one that was blocked, Au at bilayer silica. For K on graphene it gave a binding 46% (0.46 eV) stronger, and a height just over 7% lower, than those on graphite, against marks of 25% and 7%. It met our marks on 6 bond lengths in graphene's holes (1.2% off on average; 4 are EXAFS fits of N-doped carbon powders) and on adatoms' sites and magnetism (5 of 6 right, but not Co's site).", "known_errors": "The search can miss a lower path or minimum. A second one, with other random starts and twice the effort, moved 5 of 58 random cases' barriers by over 0.1 eV: one down by 0.4 eV (53%), and four up by 8 to 14%. Another learned potential led DFT to a barrier over 0.1 eV lower in 2 of 27 (by 4 to 5%), and to such a deeper minimum in 1 of 28 (by 7% of its binding). Cells about twice as large moved 10 barriers by 0.05 eV on average (1.5% of their mean, but 45% of the smallest), and their binding energies by up to 7%, though the cases that depend most on the k-mesh weren't among them. In 4 cases VASP, on the same structures, differed by up to 0.02 eV in the barrier (at most 8%) and up to 0.13 eV in the binding energy (29% of that one).", "definitions": "A minimum counts if the guest has pulled none of the sheet's atoms from its place and lies within 3.3 Å of the defect's axis, or else only where no other was found. A landing is the lowest such one that an atom dropped from that side relaxed into, which can lie within the sheet, or at which the proposed paths stopped at over 2.2 Å from the middle on that side, if the way from there has the same top. A barrier is the path's top over that landing, so it leaves out the energy to get away again afterwards. The binding energy is the free atom's and the empty sheet's, less that of the deepest minimum that counts, which needn't lie on the path. A height is over the sheet's middle plane, as that lies about the atom. The solid metal is Mn started in its antiferromagnetic γ form, which in r²SCAN+rVV10 slides to bcc.", "empty_sheet": {"cell": "W26Se51", "unstrained_lattice_constant_A": 3.299, "faces_are_alike": false, "widest_straight_channel_radius_to_the_nuclei_A": 1.76, "cell_moment_muB": {"r²SCAN+rVV10": 0.0, "HSE06+rVV10": 0.0, "rev-vdW-DF2": 0.0, "RPBE": 0.0}, "highest_filled_and_lowest_empty_level_from_the_upper_vacuum_eV": {"r²SCAN+rVV10": [-5.17, -4.31], "HSE06+rVV10": [-5.39, -4.2]}, "about": "This is the lowest form that was found from starts near the plain cut. One whose atoms have hopped to other sites could be lower.", "largest_move_as_the_opening_relaxed_A": 2.64, "rebuilt": "Its lowest form that was found, which is used here, has moved one Se from a height of -1.7 to 0.9 Å."}, "free_atom_moment_muB": {"r²SCAN+rVV10": 5.0, "HSE06+rVV10": 5.0, "rev-vdW-DF2": 5.0, "RPBE": 5.0}, "outcome": "In r²SCAN+rVV10 the opening holds the atom 3.7 eV more tightly than the perfect sheet does, so getting away costs more than passing.", "energies": {"barrier_from_above_eV": {"r²SCAN+rVV10": 0.07, "HSE06+rVV10": 0.05, "rev-vdW-DF2": 0.14, "RPBE": 0.12}, "barrier_from_below_eV": {"r²SCAN+rVV10": 0.03, "HSE06+rVV10": 0.01, "rev-vdW-DF2": 0.01, "RPBE": 0.04}, "binding_energy_eV": {"r²SCAN+rVV10": 4.19, "HSE06+rVV10": 3.69, "rev-vdW-DF2": 4.34, "RPBE": 3.85}, "top_over_the_free_atom_eV": {"r²SCAN+rVV10": -4.12, "HSE06+rVV10": -3.64, "rev-vdW-DF2": -4.2, "RPBE": -3.73}, "deepest_minimum_over_the_solid_metal_eV": {"r²SCAN+rVV10": -0.74}, "top_over_the_solid_metal_eV": {"r²SCAN+rVV10": -0.67}, "deepest_minimum_over_an_adatom_on_the_perfect_sheet_eV": {"r²SCAN+rVV10": -3.68, "HSE06+rVV10": -3.43, "rev-vdW-DF2": -3.98, "RPBE": -3.94}, "top_over_an_adatom_on_the_perfect_sheet_eV": {"r²SCAN+rVV10": -3.61, "HSE06+rVV10": -3.38, "rev-vdW-DF2": -3.83, "RPBE": -3.82}}, "agreement": {"barrier_from_above": "The 4 functionals span 0.09 eV, and agree on the sign.", "binding_energy": "The 4 functionals span 0.65 eV (16% of r²SCAN+rVV10's value), and agree on the sign.", "top_over_the_free_atom": "The 4 functionals span 0.56 eV (14% of r²SCAN+rVV10's value), and agree on the sign."}, "landing_from_above": {"height_A": 0.0, "nearest_neighbours_A": {"Se": [2.41, 2.41, 2.45], "W": [2.85, 2.85]}, "guest_hirshfeld_moment_muB": 3.55, "guest_bader_charge_e": 0.78, "largest_move_of_a_sheet_atom_A": 0.46, "cell_moment_muB": {"r²SCAN+rVV10": 3.0, "HSE06+rVV10": 3.0, "rev-vdW-DF2": 3.0, "RPBE": 3.0}, "highest_filled_and_lowest_empty_level_from_the_upper_vacuum_eV": {"r²SCAN+rVV10": [-5.21, -4.76], "HSE06+rVV10": [-5.47, -4.68]}}, "landing_from_below": {"height_A": -0.36, "nearest_neighbours_A": {"Se": [2.4, 2.4, 2.46], "W": [2.89, 2.96]}, "guest_hirshfeld_moment_muB": 3.63, "guest_bader_charge_e": 0.79, "largest_move_of_a_sheet_atom_A": 0.74, "cell_moment_muB": {"r²SCAN+rVV10": 3.0, "HSE06+rVV10": 3.0, "rev-vdW-DF2": 3.0, "RPBE": 3.0}, "highest_filled_and_lowest_empty_level_from_the_upper_vacuum_eV": {"r²SCAN+rVV10": [-5.25, -4.93], "HSE06+rVV10": [-5.52, -4.85]}}, "top_of_the_path": {"height_A": -0.11, "nearest_neighbours_A": {"Se": [2.37, 2.44, 2.51], "W": [2.83, 2.85]}, "guest_hirshfeld_moment_muB": 3.68, "guest_bader_charge_e": 0.78, "largest_move_of_a_sheet_atom_A": 0.65, "cell_moment_muB": {"r²SCAN+rVV10": 3.0, "HSE06+rVV10": 3.0, "rev-vdW-DF2": 3.0, "RPBE": 3.0}, "highest_filled_and_lowest_empty_level_from_the_upper_vacuum_eV": {"r²SCAN+rVV10": [-5.18, -4.91], "HSE06+rVV10": [-5.47, -4.85]}, "energy_of_bending_the_sheet_alone_eV": 1.08}, "path": {"about": "From above to below, in r²SCAN+rVV10, without the finer mesh. Energies count from the landing from above, and the images' include the smearing's entropy.", "steps": [{"minimum_eV": 0.0, "height_A": 0.0, "nearest_neighbours_A": {"Se": [2.41, 2.41, 2.45], "W": [2.85, 2.85]}}, {"hop": "climbed", "top_eV": 0.04, "images_height_A": [0.0, -0.04, -0.11, -0.27, -0.36], "images_eV": [0.0, 0.01, 0.04, 0.03, 0.03], "images_cell_moment_muB": [3.0, 3.0, 3.0, 3.0, 3.0]}, {"minimum_eV": 0.03, "height_A": -0.36, "nearest_neighbours_A": {"Se": [2.4, 2.4, 2.46], "W": [2.89, 2.96]}}], "crosses_this_far_from_the_axis_A": 0.5}, "structures": {"about": "Cartesian positions in Å, from r²SCAN+rVV10, of the guest and of 24 of the sheet's atoms about its way.", "cell": [[14.846, 8.572, 0.0], [-14.846, 8.572, 0.0], [0.0, 0.0, 17.0]], "empty": ["W 3.30 0.01 -0.01", "Se 4.90 -0.91 1.67", "Se 4.91 -0.97 -1.68", "Se -3.05 1.76 1.53", "Se -3.29 1.90 -1.81", "Se 1.18 -0.68 0.91", "W -1.62 2.91 -0.21", "Se 0.07 1.68 -1.38", "Se -1.61 4.69 1.58", "Se -1.66 4.81 -1.79", "W 1.68 2.93 -0.11", "Se 3.20 1.92 1.63", "Se 3.30 1.84 -1.72", "Se 1.62 4.75 1.62", "Se 1.69 4.78 -1.76", "W -1.69 -2.92 -0.11", "Se -0.06 -3.73 1.63", "Se 0.05 -3.77 -1.72", "W 1.64 -2.86 -0.01", "Se 3.24 -3.79 1.67", "Se -4.87 -0.95 1.58", "Se -5.00 -0.96 -1.79", "W -3.34 -0.05 -0.21", "Se -1.42 -0.90 -1.38"], "landing_from_above": ["Mn -0.43 0.25 -0.05", "W 3.27 -0.02 0.04", "Se 4.90 -0.91 1.70", "Se 4.89 -0.97 -1.65", "Se -3.02 1.74 1.51", "Se -3.29 1.90 -1.80", "Se 1.31 -0.75 1.35", "W -1.55 2.87 -0.21", "Se 0.06 1.82 -1.81", "Se -1.59 4.66 1.56", "Se -1.66 4.80 -1.80", "W 1.56 2.86 -0.13", "Se 3.17 1.93 1.62", "Se 3.26 1.81 -1.68", "Se 1.59 4.70 1.59", "Se 1.68 4.75 -1.75", "W -1.69 -2.78 -0.12", "Se -0.09 -3.71 1.62", "Se 0.06 -3.73 -1.68", "W 1.65 -2.82 0.04", "Se 3.24 -3.79 1.70", "Se -4.83 -0.95 1.56", "Se -4.98 -0.96 -1.80", "W -3.26 -0.09 -0.21", "Se -1.55 -0.96 -1.81"], "landing_from_below": ["Mn 0.33 0.18 -0.31", "W 3.19 -0.06 0.03", "Se 4.88 -0.90 1.70", "Se 4.85 -0.97 -1.64", "Se -3.01 1.76 1.50", "Se -3.26 1.89 -1.78", "Se 1.37 -0.80 1.62", "W -1.49 2.86 -0.23", "Se 0.07 1.90 -1.96", "Se -1.56 4.65 1.55", "Se -1.65 4.78 -1.80", "W 1.54 2.87 -0.18", "Se 3.15 1.93 1.58", "Se 3.27 1.81 -1.69", "Se 1.59 4.69 1.56", "Se 1.69 4.78 -1.79", "W -1.72 -2.87 -0.11", "Se -0.07 -3.71 1.62", "Se 0.08 -3.73 -1.67", "W 1.66 -2.74 0.05", "Se 3.23 -3.77 1.70", "Se -4.85 -0.96 1.59", "Se -4.98 -0.96 -1.79", "W -3.31 -0.08 -0.18", "Se -1.46 -0.93 -1.59"], "top_of_the_path": ["Mn 0.03 0.48 -0.11", "W 3.20 -0.08 0.03", "Se 4.88 -0.90 1.70", "Se 4.85 -0.99 -1.65", "Se -3.03 1.75 1.50", "Se -3.27 1.88 -1.79", "Se 1.31 -0.79 1.52", "W -1.53 2.87 -0.23", "Se 0.05 1.96 -1.97", "Se -1.57 4.66 1.54", "Se -1.67 4.81 -1.81", "W 1.55 2.87 -0.19", "Se 3.15 1.92 1.58", "Se 3.27 1.79 -1.70", "Se 1.59 4.69 1.56", "Se 1.69 4.79 -1.79", "W -1.75 -2.84 -0.11", "Se -0.10 -3.71 1.61", "Se 0.09 -3.71 -1.64", "W 1.71 -2.78 0.08", "Se 3.26 -3.80 1.72", "Se -4.84 -0.97 1.59", "Se -4.96 -0.96 -1.78", "W -3.26 -0.11 -0.18", "Se -1.42 -0.92 -1.61"]}, "run_times": ["relaxation with r²SCAN+rVV10 in our DFT code (3 atoms): 8 s on 8 vCPUs (AMD EPYC).", "starting structures, relaxed by the learned potential PET-MAD-S 1.6 (77 atoms): 71 s on 4 vCPUs (AMD EPYC).", "r²SCAN+rVV10 relaxations in our DFT code, with searches for lower electronic states, 34 runs (77 to 78 atoms): 154 to 2,440 s each on 16 vCPUs (AMD EPYC, AMD EPYC 9755, Intel Xeon).", "a search for resting places and paths, by the learned potential PET-MAD-S 1.6 (78 atoms): 365 s on 8 vCPUs (AMD EPYC).", "r²SCAN+rVV10 climbing elastic band in our DFT code, with a search for lower electronic states at its top (78 atoms): 1,787 s on 16 vCPUs (Intel Xeon).", "single points in our DFT code, with searches for lower electronic states, by r²SCAN+rVV10, rev-vdW-DF2, RPBE, 6 runs (1 to 78 atoms): 38 to 2,475 s each on 16 vCPUs (AMD EPYC, AMD EPYC 9755, Intel Xeon).", "HSE06+rVV10 single point in our DFT code, started from r²SCAN+rVV10's, with searches for lower electronic states, 3 runs (78 atoms): 2,275 to 3,523 s each on 16 vCPUs (AMD EPYC, Intel Xeon).", "single points in our DFT code, with searches for lower electronic states, by r²SCAN+rVV10 (77 atoms): 1,446 s on 16 vCPUs (Intel Xeon).", "HSE06+rVV10 single point in our DFT code, started from r²SCAN+rVV10's, with searches for lower electronic states, 2 runs (1 to 77 atoms): 14 to 69 s each on one H200.", "r²SCAN+rVV10 relaxation of the solid metal in our DFT code (2 atoms): 13 s on 8 vCPUs (AMD EPYC)."]}